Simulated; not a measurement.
{"material": "amorphous Ti₀.₇Hf₀.₃O₁.₇₁N₀.₁₉ on 4H-SiC", "family": "amorphous insulators on GaN and silicon carbide", "design": {"channel": "4H-SiC", "host": "Ti", "guest": "Hf", "share": 0.3, "nitrogen": 0.1}, "what": "one periodic stack of amorphous Ti₀.₇Hf₀.₃O₁.₇₁N₀.₁₉ and 4H-SiC(0001), with two interfaces", "formula": "Hf10Ti23C120H24N8O66Si120", "method": "Quenched from the melt with the learned potential PET-MAD, and partly relaxed in r²SCAN with the channel's inner planes held. The barriers use this stack's line-up, HSE06 edges for the channel, and dielectric-dependent PBE0 edges for the vibrating glass. The channel is two mirrored halves, whose backs are capped with hydrogen and face each other across a gap.", "check_against_measurements": {"summary": "Barriers for holes were compared with 18 photoemission values from three groups, mostly of simple oxides on GaN. A change of insulator within one group's values was 0.63 eV off, against 1.03 eV for predicting no change, but among the metal oxides alone it was hardly better than predicting no change. Barriers for electrons failed the same check (1.6 eV off, no better than no change), and oxynitrides, the interface's own dipole and the other properties are unchecked.", "properties": {"barrier for holes": {"bar": "missed, with an error in a change of 0.63 eV, where 0.5 was allowed and predicting no change gives 1.03", "least_change_taken_as_resolved": "0.65 eV"}}, "failed": {"barrier for electrons": "an error in a change of 1.63 eV, against a bar of 0.50 and 1.60 for predicting no change"}}, "known_limit": "Against 12 measured cases on GaN and SiC, ten of this method's conduction edges were within about 0.8 eV, as often high as low. MgO's was about 3 eV too low, and that of an oxide of Al and Ti 1.5 eV too high. So a change in the barrier for electrons between insulators was no better than predicting none.", "caveats": ["By our own rule, a cell is partly crystallised if its cations' strongest Bragg peak is over half a perfect crystal's. Glassy ones have 0.15 to 0.4 of it, and some lie between.", "The hybrid's gaps of these glasses can miss those of real films by about 2 eV either way. Silica's is 9.9 eV against a measured 8.9 (Afanas'ev and Stesmans, 2000), and MgO's barriers on GaN are 2.3 eV for holes and 0.1 for electrons, against a measured 1.2 and 2.8 (Supardan and colleagues, 2019)."], "quench_ps": 13.8, "partly_crystallised": false, "strongest_bragg_peak_of_the_cations": 0.44, "barriers_ev": {"electrons": -0.658, "holes": 1.764}, "r2scan_gap_at_one_k_point_ev": 1.415, "largest_force_left_ev_angstrom": 0.099, "structure_from_learned_potential": {"lattice_angstrom": [[9.228, 5.328, 0.0], [-9.228, 5.328, 0.0], [0.0, 0.0, 42.87]], "sites_fractional": [["Si", 0.9959, 0.4984, 0.6395], ["Si", 0.1577, 0.8261, 0.6408], ["Si", 0.9934, 0.9939, 0.6392], ["Si", 0.1656, 0.3289, 0.6398], ["Si", 0.3306, 0.6641, 0.6393], ["Si", 0.3298, 0.1647, 0.6401], ["Si", 0.4954, 0.4984, 0.6394], ["Si", 0.6608, 0.8292, 0.6387], ["Si", 0.4965, 0.9969, 0.6378], ["Si", 0.6624, 0.3287, 0.6394], ["Si", 0.829, 0.6646, 0.6398], ["Si", 0.8262, 0.1609, 0.6387], ["C", 0.1633, 0.6634, 0.6252], ["C", 0.327, 0.996, 0.6258], ["C", 0.1627, 0.1616, 0.6252], ["C", 0.3293, 0.4967, 0.6244], ["C", 0.4961, 0.8303, 0.6238], ["C", 0.4965, 0.3313, 0.6254], ["C", 0.6626, 0.6635, 0.6247], ["C", 0.8287, 0.9966, 0.6244], ["C", 0.6632, 0.1643, 0.6234], ["C", 0.8291, 0.4973, 0.625], ["C", 0.9958, 0.8298, 0.6243], ["C", 0.997, 0.3301, 0.6261], ["Si", 0.166, 0.6662, 0.5809], ["Si", 0.3315, 0.9992, 0.5811], ["Si", 0.1662, 0.1656, 0.5808], ["Si", 0.3326, 0.4995, 0.5806], ["Si", 0.4994, 0.8327, 0.5803], ["Si", 0.4994, 0.3331, 0.5809], ["Si", 0.666, 0.6661, 0.5807], ["Si", 0.8324, 0.9993, 0.5805], ["Si", 0.6662, 0.1664, 0.5801], ["Si", 0.8326, 0.4997, 0.5808], ["Si", 0.9994, 0.8327, 0.5807], ["Si", 0.9997, 0.333, 0.5811], ["C", 0.1667, 0.5, 0.5659], ["C", 0.3333, 0.8333, 0.5659], ["C", 0.1667, 1.0, 0.5659], ["C", 0.3333, 0.3333, 0.5659], ["C", 0.5, 0.6667, 0.5659], ["C", 0.5, 0.1667, 0.5659], ["C", 0.6667, 0.5, 0.5659], ["C", 0.8333, 0.8333, 0.5659], ["C", 0.6667, 1.0, 0.5659], ["C", 0.8333, 0.3333, 0.5659], ["C", 0.0, 0.6667, 0.5659], ["C", 0.0, 0.1667, 0.5659], ["Si", 0.1667, 0.5, 0.5218], ["Si", 0.3333, 0.8333, 0.5218], ["Si", 0.1667, 1.0, 0.5218], ["Si", 0.3333, 0.3333, 0.5218], ["Si", 0.5, 0.6667, 0.5218], ["Si", 0.5, 0.1667, 0.5218], ["Si", 0.6667, 0.5, 0.5218], ["Si", 0.8333, 0.8333, 0.5218], ["Si", 0.6667, 1.0, 0.5218], ["Si", 0.8333, 0.3333, 0.5218], ["Si", 0.0, 0.6667, 0.5218], ["Si", 0.0, 0.1667, 0.5218], ["C", 0.1667, 0.6667, 0.5071], ["C", 0.3333, 0.0, 0.5071], ["C", 0.1667, 0.1667, 0.5071], ["C", 0.3333, 0.5, 0.5071], ["C", 0.5, 0.8333, 0.5071], ["C", 0.5, 0.3333, 0.5071], ["C", 0.6667, 0.6667, 0.5071], ["C", 0.8333, 0.0, 0.5071], ["C", 0.6667, 0.1667, 0.5071], ["C", 0.8333, 0.5, 0.5071], ["C", 0.0, 0.8333, 0.5071], ["C", 0.0, 0.3333, 0.5071], ["Si", 0.1667, 0.6667, 0.463], ["Si", 0.3333, 0.0, 0.463], ["Si", 0.1667, 0.1667, 0.463], ["Si", 0.3333, 0.5, 0.463], ["Si", 0.5, 0.8333, 0.463], ["Si", 0.5, 0.3333, 0.463], ["Si", 0.6667, 0.6667, 0.463], ["Si", 0.8333, 0.0, 0.463], ["Si", 0.6667, 0.1667, 0.463], ["Si", 0.8333, 0.5, 0.463], ["Si", 0.0, 0.8333, 0.463], ["Si", 0.0, 0.3333, 0.463], ["C", 1.0, 0.5, 0.4485], ["C", 0.1667, 0.8333, 0.4485], ["C", 0.0, 0.0, 0.4485], ["C", 0.1667, 0.3333, 0.4485], ["C", 0.3333, 0.6667, 0.4485], ["C", 0.3333, 0.1667, 0.4485], ["C", 0.5, 0.5, 0.4485], ["C", 0.6667, 0.8333, 0.4485], ["C", 0.5, 1.0, 0.4485], ["C", 0.6667, 0.3333, 0.4485], ["C", 0.8333, 0.6667, 0.4485], ["C", 0.8333, 0.1667, 0.4485], ["Si", 1.0, 0.5, 0.4043], ["Si", 0.1667, 0.8333, 0.4043], ["Si", 0.0, 0.0, 0.4043], ["Si", 0.1667, 0.3333, 0.4043], ["Si", 0.3333, 0.6667, 0.4043], ["Si", 0.3333, 0.1667, 0.4043], ["Si", 0.5, 0.5, 0.4043], ["Si", 0.6667, 0.8333, 0.4043], ["Si", 0.5, 1.0, 0.4043], ["Si", 0.6667, 0.3333, 0.4043], ["Si", 0.8333, 0.6667, 0.4043], ["Si", 0.8333, 0.1667, 0.4043], ["C", 0.1667, 0.6667, 0.3896], ["C", 0.3333, 0.0, 0.3896], ["C", 0.1667, 0.1667, 0.3896], ["C", 0.3333, 0.5, 0.3896], ["C", 0.5, 0.8333, 0.3896], ["C", 0.5, 0.3333, 0.3896], ["C", 0.6667, 0.6667, 0.3896], ["C", 0.8333, 0.0, 0.3896], ["C", 0.6667, 0.1667, 0.3896], ["C", 0.8333, 0.5, 0.3896], ["C", 0.0, 0.8333, 0.3896], ["C", 0.0, 0.3333, 0.3896], ["H", 0.1667, 0.6667, 0.3646], ["H", 0.3333, 0.0, 0.3646], ["H", 0.1667, 0.1667, 0.3646], ["H", 0.3333, 0.5, 0.3646], ["H", 0.5, 0.8333, 0.3646], ["H", 0.5, 0.3333, 0.3646], ["H", 0.6667, 0.6667, 0.3646], ["H", 0.8333, 0.0, 0.3646], ["H", 0.6667, 0.1667, 0.3646], ["H", 0.8333, 0.5, 0.3646], ["H", 0.0, 0.8333, 0.3646], ["H", 0.0, 0.3333, 0.3646], ["Si", 0.0017, 0.4997, 0.9992], ["Si", 0.1734, 0.8418, 0.9964], ["Si", 0.0026, 0.0033, 0.0001], ["Si", 0.1672, 0.3331, 0.002], ["Si", 0.3393, 0.6707, 0.9998], ["Si", 0.3347, 0.1702, 1.0], ["Si", 0.5062, 0.5078, 0.9977], ["Si", 0.6752, 0.8363, 0.001], ["Si", 0.5057, 0.0054, 0.0009], ["Si", 0.6707, 0.3355, 0.0007], ["Si", 0.8424, 0.6679, 0.9995], ["Si", 0.8344, 0.1696, 0.9991], ["C", 0.1703, 0.6713, 0.0123], ["C", 0.3364, 0.0038, 0.0143], ["C", 0.169, 0.1679, 0.0153], ["C", 0.3369, 0.5025, 0.0142], ["C", 0.5049, 0.836, 0.0144], ["C", 0.5018, 0.338, 0.0131], ["C", 0.6728, 0.6676, 0.0144], ["C", 0.8378, 0.0046, 0.0148], ["C", 0.6699, 0.169, 0.0157], ["C", 0.838, 0.5011, 0.0153], ["C", 0.0065, 0.8381, 0.0138], ["C", 0.0018, 0.3349, 0.0151], ["Si", 0.1671, 0.6679, 0.0577], ["Si", 0.3332, 0.0004, 0.0583], ["Si", 0.1669, 0.1664, 0.059], ["Si", 0.3343, 0.5007, 0.0585], ["Si", 0.5006, 0.8337, 0.0586], ["Si", 0.5002, 0.3345, 0.058], ["Si", 0.6677, 0.6663, 0.0584], ["Si", 0.8341, 0.001, 0.0587], ["Si", 0.6674, 0.167, 0.059], ["Si", 0.8343, 0.5002, 0.0587], ["Si", 0.0015, 0.8342, 0.0581], ["Si", 0.9997, 0.3335, 0.0588], ["C", 0.1667, 0.5, 0.0733], ["C", 0.3333, 0.8333, 0.0733], ["C", 0.1667, 1.0, 0.0733], ["C", 0.3333, 0.3333, 0.0733], ["C", 0.5, 0.6667, 0.0733], ["C", 0.5, 0.1667, 0.0733], ["C", 0.6667, 0.5, 0.0733], ["C", 0.8333, 0.8333, 0.0733], ["C", 0.6667, 1.0, 0.0733], ["C", 0.8333, 0.3333, 0.0733], ["C", 0.0, 0.6667, 0.0733], ["C", 0.0, 0.1667, 0.0733], ["Si", 0.1667, 0.5, 0.1175], ["Si", 0.3333, 0.8333, 0.1175], ["Si", 0.1667, 1.0, 0.1175], ["Si", 0.3333, 0.3333, 0.1175], ["Si", 0.5, 0.6667, 0.1175], ["Si", 0.5, 0.1667, 0.1175], ["Si", 0.6667, 0.5, 0.1175], ["Si", 0.8333, 0.8333, 0.1175], ["Si", 0.6667, 1.0, 0.1175], ["Si", 0.8333, 0.3333, 0.1175], ["Si", 0.0, 0.6667, 0.1175], ["Si", 0.0, 0.1667, 0.1175], ["C", 0.1667, 0.6667, 0.1322], ["C", 0.3333, 0.0, 0.1322], ["C", 0.1667, 0.1667, 0.1322], ["C", 0.3333, 0.5, 0.1322], ["C", 0.5, 0.8333, 0.1322], ["C", 0.5, 0.3333, 0.1322], ["C", 0.6667, 0.6667, 0.1322], ["C", 0.8333, 0.0, 0.1322], ["C", 0.6667, 0.1667, 0.1322], ["C", 0.8333, 0.5, 0.1322], ["C", 0.0, 0.8333, 0.1322], ["C", 0.0, 0.3333, 0.1322], ["Si", 0.1667, 0.6667, 0.1762], ["Si", 0.3333, 0.0, 0.1762], ["Si", 0.1667, 0.1667, 0.1762], ["Si", 0.3333, 0.5, 0.1762], ["Si", 0.5, 0.8333, 0.1762], ["Si", 0.5, 0.3333, 0.1762], ["Si", 0.6667, 0.6667, 0.1762], ["Si", 0.8333, 0.0, 0.1762], ["Si", 0.6667, 0.1667, 0.1762], ["Si", 0.8333, 0.5, 0.1762], ["Si", 0.0, 0.8333, 0.1762], ["Si", 0.0, 0.3333, 0.1762], ["C", 1.0, 0.5, 0.1908], ["C", 0.1667, 0.8333, 0.1908], ["C", 0.0, 0.0, 0.1908], ["C", 0.1667, 0.3333, 0.1908], ["C", 0.3333, 0.6667, 0.1908], ["C", 0.3333, 0.1667, 0.1908], ["C", 0.5, 0.5, 0.1908], ["C", 0.6667, 0.8333, 0.1908], ["C", 0.5, 1.0, 0.1908], ["C", 0.6667, 0.3333, 0.1908], ["C", 0.8333, 0.6667, 0.1908], ["C", 0.8333, 0.1667, 0.1908], ["Si", 1.0, 0.5, 0.2349], ["Si", 0.1667, 0.8333, 0.2349], ["Si", 0.0, 0.0, 0.2349], ["Si", 0.1667, 0.3333, 0.2349], ["Si", 0.3333, 0.6667, 0.2349], ["Si", 0.3333, 0.1667, 0.2349], ["Si", 0.5, 0.5, 0.2349], ["Si", 0.6667, 0.8333, 0.2349], ["Si", 0.5, 1.0, 0.2349], ["Si", 0.6667, 0.3333, 0.2349], ["Si", 0.8333, 0.6667, 0.2349], ["Si", 0.8333, 0.1667, 0.2349], ["C", 0.1667, 0.6667, 0.2496], ["C", 0.3333, 0.0, 0.2496], ["C", 0.1667, 0.1667, 0.2496], ["C", 0.3333, 0.5, 0.2496], ["C", 0.5, 0.8333, 0.2496], ["C", 0.5, 0.3333, 0.2496], ["C", 0.6667, 0.6667, 0.2496], ["C", 0.8333, 0.0, 0.2496], ["C", 0.6667, 0.1667, 0.2496], ["C", 0.8333, 0.5, 0.2496], ["C", 0.0, 0.8333, 0.2496], ["C", 0.0, 0.3333, 0.2496], ["H", 0.1667, 0.6667, 0.2746], ["H", 0.3333, 0.0, 0.2746], ["H", 0.1667, 0.1667, 0.2746], ["H", 0.3333, 0.5, 0.2746], ["H", 0.5, 0.8333, 0.2746], ["H", 0.5, 0.3333, 0.2746], ["H", 0.6667, 0.6667, 0.2746], ["H", 0.8333, 0.0, 0.2746], ["H", 0.6667, 0.1667, 0.2746], ["H", 0.8333, 0.5, 0.2746], ["H", 0.0, 0.8333, 0.2746], ["H", 0.0, 0.3333, 0.2746], ["N", 0.6529, 0.8422, 0.904], ["Ti", 0.6428, 0.9729, 0.7018], ["N", 0.5495, 0.6689, 0.7992], ["Ti", 0.5829, 0.2672, 0.867], ["O", 0.1785, 0.3171, 0.6776], ["O", 0.557, 0.2163, 0.9089], ["O", 0.0705, 0.4467, 0.7901], ["Ti", 0.4385, 0.0225, 0.8121], ["N", 0.504, 0.0039, 0.6777], ["O", 0.0008, 0.356, 0.9095], ["N", 0.606, 0.6702, 0.7387], ["O", 0.8476, 0.7806, 0.8294], ["O", 0.4915, 0.8999, 0.7901], ["O", 0.4241, 0.9213, 0.8994], ["Ti", 0.1648, 0.5122, 0.7508], ["N", 0.3159, 0.4814, 0.7296], ["O", 0.9794, 0.3079, 0.7365], ["O", 0.0781, 0.9987, 0.8322], ["Ti", 0.2295, 0.1081, 0.8617], ["O", 0.5035, 0.8431, 0.7308], ["O", 0.5096, 0.5345, 0.9593], ["O", 0.9948, 0.0929, 0.9078], ["O", 0.2979, 0.9941, 0.8446], ["Hf", 0.3828, 0.0372, 0.9319], ["O", 0.7742, 0.3048, 0.7885], ["O", 0.4797, 0.8165, 0.8506], ["Hf", 0.9503, 0.2106, 0.876], ["O", 0.8349, 0.4861, 0.9081], ["O", 0.6422, 0.175, 0.7279], ["Ti", 0.5304, 0.7007, 0.9384], ["O", 0.9813, 0.4962, 0.6783], ["O", 0.9559, 0.8031, 0.7302], ["O", 0.8072, 0.0214, 0.8499], ["O", 0.7505, 0.1484, 0.8949], ["O", 0.2581, 0.3414, 0.9108], ["O", 0.0108, 0.1643, 0.796], ["O", 0.3516, 0.6656, 0.9608], ["Ti", 0.3983, 0.7004, 0.8155], ["Hf", 0.0846, 0.8, 0.8284], ["O", 0.4814, 0.1653, 0.7878], ["O", 0.5031, 0.0144, 0.963], ["Ti", 0.8385, 0.9158, 0.9275], ["O", 0.5494, 0.5518, 0.8632], ["Hf", 0.1812, 0.4865, 0.932], ["O", 0.2975, 0.5186, 0.8393], ["O", 0.2195, 0.7087, 0.8317], ["O", 0.8194, 0.4733, 0.732], ["Ti", 0.9004, 0.4292, 0.8146], ["Ti", 0.9634, 0.1349, 0.752], ["O", 0.9326, 0.6111, 0.8088], ["Ti", 0.4718, 0.5013, 0.7631], ["Ti", 0.4685, 0.1232, 0.7022], ["O", 0.3503, 0.5976, 0.8987], ["Ti", 0.2826, 0.3015, 0.7106], ["O", 0.8891, 0.8013, 0.9104], ["O", 0.7226, 0.4227, 0.8442], ["O", 0.3482, 0.9876, 0.7302], ["O", 0.8065, 0.934, 0.7812], ["Ti", 0.9843, 0.68, 0.7063], ["O", 0.1635, 0.3234, 0.9635], ["N", 0.8368, 0.6796, 0.6798], ["Hf", 0.975, 0.6752, 0.9232], ["O", 0.4611, 0.3327, 0.7358], ["O", 0.2307, 0.0714, 0.9045], ["O", 0.1452, 0.6627, 0.7347], ["O", 0.0858, 0.7647, 0.8744], ["O", 0.6593, 0.3121, 0.6774], ["N", 0.6531, 0.8254, 0.6794], ["O", 0.9739, 0.9793, 0.6771], ["O", 0.6771, 0.3339, 0.9635], ["O", 0.0034, 0.4879, 0.9608], ["Hf", 0.273, 0.7403, 0.8776], ["O", 0.3188, 0.1647, 0.9607], ["O", 0.3124, 0.6583, 0.7738], ["O", 0.8689, 0.6676, 0.9627], ["O", 0.1288, 0.1654, 0.7346], ["O", 0.8079, 0.997, 0.7269], ["Ti", 0.4716, 0.6422, 0.7032], ["O", 0.1546, 0.65, 0.9159], ["Ti", 0.1645, 0.1719, 0.9338], ["Ti", 0.8947, 0.9714, 0.8198], ["O", 0.3428, 0.6649, 0.6771], ["O", 0.4122, 0.2766, 0.86], ["O", 0.3417, 0.1763, 0.6794], ["O", 0.8097, 0.1543, 0.6772], ["O", 0.1901, 0.8623, 0.9578], ["Ti", 0.6178, 0.9556, 0.8792], ["O", 0.4851, 0.5048, 0.6779], ["O", 0.294, 0.3856, 0.7881], ["O", 0.1602, 0.2532, 0.8542], ["O", 0.0072, 0.0172, 0.9615], ["N", 0.6843, 0.8304, 0.9614], ["Ti", 0.1492, 0.3483, 0.8135], ["O", 0.575, 0.1176, 0.8458], ["O", 0.2364, 0.8829, 0.788], ["O", 0.8296, 0.1765, 0.9615], ["Hf", 0.7897, 0.3039, 0.9306], ["Ti", 0.8408, 0.8366, 0.7029], ["Ti", 0.3601, 0.4487, 0.872], ["O", 0.9785, 0.3533, 0.8428], ["Hf", 0.6375, 0.3272, 0.7599], ["O", 0.6159, 0.4719, 0.786], ["Ti", 0.6175, 0.8146, 0.7662], ["Hf", 0.6804, 0.5838, 0.8266], ["O", 0.1328, 0.8017, 0.6785], ["Ti", 0.3108, 0.8345, 0.7552], ["Hf", 0.8364, 0.33, 0.7055]]}, "structure_after_r2scan": {"lattice_angstrom": [[9.228, 5.328, 0.0], [-9.228, 5.328, 0.0], [0.0, 0.0, 42.87]], "sites_fractional": [["Si", 0.9958, 0.4985, 0.6394], ["Si", 0.1577, 0.8262, 0.6406], ["Si", 0.9936, 0.9946, 0.6391], ["Si", 0.1655, 0.3291, 0.6399], ["Si", 0.3303, 0.6641, 0.6392], ["Si", 0.3299, 0.1652, 0.64], ["Si", 0.495, 0.4984, 0.6391], ["Si", 0.6608, 0.8298, 0.6387], ["Si", 0.4966, 0.9974, 0.6378], ["Si", 0.6626, 0.3291, 0.6392], ["Si", 0.829, 0.6651, 0.6395], ["Si", 0.8264, 0.1615, 0.6387], ["C", 0.1632, 0.6635, 0.6252], ["C", 0.3269, 0.9963, 0.626], ["C", 0.1627, 0.162, 0.6253], ["C", 0.329, 0.4969, 0.6244], ["C", 0.4958, 0.8306, 0.6239], ["C", 0.4966, 0.3317, 0.6253], ["C", 0.6623, 0.6637, 0.6247], ["C", 0.8289, 0.9972, 0.6244], ["C", 0.6634, 0.1647, 0.6234], ["C", 0.8293, 0.4977, 0.625], ["C", 0.9961, 0.8305, 0.6243], ["C", 0.9972, 0.3305, 0.6262], ["Si", 0.166, 0.6661, 0.5809], ["Si", 0.3315, 0.9991, 0.581], ["Si", 0.1661, 0.1655, 0.5808], ["Si", 0.3325, 0.4994, 0.5806], ["Si", 0.4994, 0.8328, 0.5803], ["Si", 0.4994, 0.3332, 0.5808], ["Si", 0.6659, 0.6661, 0.5806], ["Si", 0.8323, 0.9994, 0.5805], ["Si", 0.6663, 0.1663, 0.5801], ["Si", 0.8325, 0.4997, 0.5807], ["Si", 0.9994, 0.8328, 0.5806], ["Si", 0.9997, 0.3329, 0.5811], ["C", 0.1667, 0.5, 0.5659], ["C", 0.3333, 0.8333, 0.5659], ["C", 0.1667, 1.0, 0.5659], ["C", 0.3333, 0.3333, 0.5659], ["C", 0.5, 0.6667, 0.5659], ["C", 0.5, 0.1667, 0.5659], ["C", 0.6667, 0.5, 0.5659], ["C", 0.8333, 0.8333, 0.5659], ["C", 0.6667, 1.0, 0.5659], ["C", 0.8333, 0.3333, 0.5659], ["C", 0.0, 0.6667, 0.5659], ["C", 0.0, 0.1667, 0.5659], ["Si", 0.1667, 0.5, 0.5218], ["Si", 0.3333, 0.8333, 0.5218], ["Si", 0.1667, 1.0, 0.5218], ["Si", 0.3333, 0.3333, 0.5218], ["Si", 0.5, 0.6667, 0.5218], ["Si", 0.5, 0.1667, 0.5218], ["Si", 0.6667, 0.5, 0.5218], ["Si", 0.8333, 0.8333, 0.5218], ["Si", 0.6667, 1.0, 0.5218], ["Si", 0.8333, 0.3333, 0.5218], ["Si", 0.0, 0.6667, 0.5218], ["Si", 0.0, 0.1667, 0.5218], ["C", 0.1667, 0.6667, 0.5071], ["C", 0.3333, 0.0, 0.5071], ["C", 0.1667, 0.1667, 0.5071], ["C", 0.3333, 0.5, 0.5071], ["C", 0.5, 0.8333, 0.5071], ["C", 0.5, 0.3333, 0.5071], ["C", 0.6667, 0.6667, 0.5071], ["C", 0.8333, 0.0, 0.5071], ["C", 0.6667, 0.1667, 0.5071], ["C", 0.8333, 0.5, 0.5071], ["C", 0.0, 0.8333, 0.5071], ["C", 0.0, 0.3333, 0.5071], ["Si", 0.1667, 0.6667, 0.463], ["Si", 0.3333, 0.0, 0.463], ["Si", 0.1667, 0.1667, 0.463], ["Si", 0.3333, 0.5, 0.463], ["Si", 0.5, 0.8333, 0.463], ["Si", 0.5, 0.3333, 0.463], ["Si", 0.6667, 0.6667, 0.463], ["Si", 0.8333, 0.0, 0.463], ["Si", 0.6667, 0.1667, 0.463], ["Si", 0.8333, 0.5, 0.463], ["Si", 0.0, 0.8333, 0.463], ["Si", 0.0, 0.3333, 0.463], ["C", 1.0, 0.5, 0.4485], ["C", 0.1667, 0.8333, 0.4485], ["C", 0.0, 0.0, 0.4485], ["C", 0.1667, 0.3333, 0.4485], ["C", 0.3333, 0.6667, 0.4485], ["C", 0.3333, 0.1667, 0.4485], ["C", 0.5, 0.5, 0.4485], ["C", 0.6667, 0.8333, 0.4485], ["C", 0.5, 1.0, 0.4485], ["C", 0.6667, 0.3333, 0.4485], ["C", 0.8333, 0.6667, 0.4485], ["C", 0.8333, 0.1667, 0.4485], ["Si", 1.0, 0.5, 0.4043], ["Si", 0.1667, 0.8333, 0.4043], ["Si", 0.0, 0.0, 0.4043], ["Si", 0.1667, 0.3333, 0.4043], ["Si", 0.3333, 0.6667, 0.4043], ["Si", 0.3333, 0.1667, 0.4043], ["Si", 0.5, 0.5, 0.4043], ["Si", 0.6667, 0.8333, 0.4043], ["Si", 0.5, 1.0, 0.4043], ["Si", 0.6667, 0.3333, 0.4043], ["Si", 0.8333, 0.6667, 0.4043], ["Si", 0.8333, 0.1667, 0.4043], ["C", 0.1667, 0.6667, 0.3896], ["C", 0.3333, 0.0, 0.3896], ["C", 0.1667, 0.1667, 0.3896], ["C", 0.3333, 0.5, 0.3896], ["C", 0.5, 0.8333, 0.3896], ["C", 0.5, 0.3333, 0.3896], ["C", 0.6667, 0.6667, 0.3896], ["C", 0.8333, 0.0, 0.3896], ["C", 0.6667, 0.1667, 0.3896], ["C", 0.8333, 0.5, 0.3896], ["C", 0.0, 0.8333, 0.3896], ["C", 0.0, 0.3333, 0.3896], ["H", 0.1667, 0.6667, 0.3646], ["H", 0.3333, 0.0, 0.3646], ["H", 0.1667, 0.1667, 0.3646], ["H", 0.3333, 0.5, 0.3646], ["H", 0.5, 0.8333, 0.3646], ["H", 0.5, 0.3333, 0.3646], ["H", 0.6667, 0.6667, 0.3646], ["H", 0.8333, 0.0, 0.3646], ["H", 0.6667, 0.1667, 0.3646], ["H", 0.8333, 0.5, 0.3646], ["H", 0.0, 0.8333, 0.3646], ["H", 0.0, 0.3333, 0.3646], ["Si", 0.0022, 0.4995, 0.9996], ["Si", 0.1727, 0.8405, 0.9967], ["Si", 0.0026, 0.003, 0.0004], ["Si", 0.1672, 0.3327, 0.0022], ["Si", 0.3392, 0.6702, 0.0002], ["Si", 0.3347, 0.1698, 0.0002], ["Si", 0.5059, 0.5072, 0.9983], ["Si", 0.675, 0.8358, 0.0013], ["Si", 0.5054, 0.0053, 0.0009], ["Si", 0.6708, 0.3356, 0.0008], ["Si", 0.8419, 0.6675, 0.9998], ["Si", 0.8344, 0.1696, 0.9993], ["C", 0.1705, 0.671, 0.0125], ["C", 0.3363, 0.0034, 0.0142], ["C", 0.1692, 0.1678, 0.0153], ["C", 0.3365, 0.502, 0.0143], ["C", 0.5049, 0.8362, 0.0143], ["C", 0.5019, 0.3376, 0.0131], ["C", 0.6728, 0.6673, 0.0146], ["C", 0.8377, 0.0045, 0.0148], ["C", 0.6697, 0.1689, 0.0156], ["C", 0.8379, 0.501, 0.0152], ["C", 0.006, 0.8377, 0.0139], ["C", 0.002, 0.3345, 0.0151], ["Si", 0.1671, 0.6677, 0.0578], ["Si", 0.3332, 0.0003, 0.0584], ["Si", 0.1669, 0.1663, 0.0591], ["Si", 0.3341, 0.5004, 0.0586], ["Si", 0.5007, 0.8338, 0.0586], ["Si", 0.5001, 0.3343, 0.0581], ["Si", 0.6677, 0.6661, 0.0585], ["Si", 0.834, 0.0009, 0.0587], ["Si", 0.6674, 0.167, 0.0589], ["Si", 0.8343, 0.5, 0.0587], ["Si", 0.0014, 0.8341, 0.0582], ["Si", 0.9996, 0.3333, 0.0588], ["C", 0.1667, 0.5, 0.0733], ["C", 0.3333, 0.8333, 0.0733], ["C", 0.1667, 1.0, 0.0733], ["C", 0.3333, 0.3333, 0.0733], ["C", 0.5, 0.6667, 0.0733], ["C", 0.5, 0.1667, 0.0733], ["C", 0.6667, 0.5, 0.0733], ["C", 0.8333, 0.8333, 0.0733], ["C", 0.6667, 1.0, 0.0733], ["C", 0.8333, 0.3333, 0.0733], ["C", 0.0, 0.6667, 0.0733], ["C", 0.0, 0.1667, 0.0733], ["Si", 0.1667, 0.5, 0.1175], ["Si", 0.3333, 0.8333, 0.1175], ["Si", 0.1667, 1.0, 0.1175], ["Si", 0.3333, 0.3333, 0.1175], ["Si", 0.5, 0.6667, 0.1175], ["Si", 0.5, 0.1667, 0.1175], ["Si", 0.6667, 0.5, 0.1175], ["Si", 0.8333, 0.8333, 0.1175], ["Si", 0.6667, 1.0, 0.1175], ["Si", 0.8333, 0.3333, 0.1175], ["Si", 0.0, 0.6667, 0.1175], ["Si", 0.0, 0.1667, 0.1175], ["C", 0.1667, 0.6667, 0.1322], ["C", 0.3333, 0.0, 0.1322], ["C", 0.1667, 0.1667, 0.1322], ["C", 0.3333, 0.5, 0.1322], ["C", 0.5, 0.8333, 0.1322], ["C", 0.5, 0.3333, 0.1322], ["C", 0.6667, 0.6667, 0.1322], ["C", 0.8333, 0.0, 0.1322], ["C", 0.6667, 0.1667, 0.1322], ["C", 0.8333, 0.5, 0.1322], ["C", 0.0, 0.8333, 0.1322], ["C", 0.0, 0.3333, 0.1322], ["Si", 0.1667, 0.6667, 0.1762], ["Si", 0.3333, 0.0, 0.1762], ["Si", 0.1667, 0.1667, 0.1762], ["Si", 0.3333, 0.5, 0.1762], ["Si", 0.5, 0.8333, 0.1762], ["Si", 0.5, 0.3333, 0.1762], ["Si", 0.6667, 0.6667, 0.1762], ["Si", 0.8333, 0.0, 0.1762], ["Si", 0.6667, 0.1667, 0.1762], ["Si", 0.8333, 0.5, 0.1762], ["Si", 0.0, 0.8333, 0.1762], ["Si", 0.0, 0.3333, 0.1762], ["C", 1.0, 0.5, 0.1908], ["C", 0.1667, 0.8333, 0.1908], ["C", 0.0, 0.0, 0.1908], ["C", 0.1667, 0.3333, 0.1908], ["C", 0.3333, 0.6667, 0.1908], ["C", 0.3333, 0.1667, 0.1908], ["C", 0.5, 0.5, 0.1908], ["C", 0.6667, 0.8333, 0.1908], ["C", 0.5, 1.0, 0.1908], ["C", 0.6667, 0.3333, 0.1908], ["C", 0.8333, 0.6667, 0.1908], ["C", 0.8333, 0.1667, 0.1908], ["Si", 1.0, 0.5, 0.2349], ["Si", 0.1667, 0.8333, 0.2349], ["Si", 0.0, 0.0, 0.2349], ["Si", 0.1667, 0.3333, 0.2349], ["Si", 0.3333, 0.6667, 0.2349], ["Si", 0.3333, 0.1667, 0.2349], ["Si", 0.5, 0.5, 0.2349], ["Si", 0.6667, 0.8333, 0.2349], ["Si", 0.5, 1.0, 0.2349], ["Si", 0.6667, 0.3333, 0.2349], ["Si", 0.8333, 0.6667, 0.2349], ["Si", 0.8333, 0.1667, 0.2349], ["C", 0.1667, 0.6667, 0.2496], ["C", 0.3333, 0.0, 0.2496], ["C", 0.1667, 0.1667, 0.2496], ["C", 0.3333, 0.5, 0.2496], ["C", 0.5, 0.8333, 0.2496], ["C", 0.5, 0.3333, 0.2496], ["C", 0.6667, 0.6667, 0.2496], ["C", 0.8333, 0.0, 0.2496], ["C", 0.6667, 0.1667, 0.2496], ["C", 0.8333, 0.5, 0.2496], ["C", 0.0, 0.8333, 0.2496], ["C", 0.0, 0.3333, 0.2496], ["H", 0.1667, 0.6667, 0.2746], ["H", 0.3333, 0.0, 0.2746], ["H", 0.1667, 0.1667, 0.2746], ["H", 0.3333, 0.5, 0.2746], ["H", 0.5, 0.8333, 0.2746], ["H", 0.5, 0.3333, 0.2746], ["H", 0.6667, 0.6667, 0.2746], ["H", 0.8333, 0.0, 0.2746], ["H", 0.6667, 0.1667, 0.2746], ["H", 0.8333, 0.5, 0.2746], ["H", 0.0, 0.8333, 0.2746], ["H", 0.0, 0.3333, 0.2746], ["N", 0.6551, 0.8463, 0.9045], ["Ti", 0.6433, 0.9739, 0.7018], ["N", 0.5467, 0.6711, 0.7981], ["Ti", 0.5818, 0.265, 0.8674], ["O", 0.1789, 0.3182, 0.6778], ["O", 0.5556, 0.2162, 0.9091], ["O", 0.0689, 0.4532, 0.7904], ["Ti", 0.4359, 0.0256, 0.8113], ["N", 0.5046, 0.0045, 0.6778], ["O", 0.0026, 0.3569, 0.9098], ["N", 0.6056, 0.6733, 0.7384], ["O", 0.8468, 0.7839, 0.8303], ["O", 0.4918, 0.9021, 0.7907], ["O", 0.4222, 0.9212, 0.8994], ["Ti", 0.1671, 0.5149, 0.7515], ["N", 0.3183, 0.484, 0.7294], ["O", 0.979, 0.3085, 0.7369], ["O", 0.0794, 0.0019, 0.8316], ["Ti", 0.2295, 0.1119, 0.8618], ["O", 0.5051, 0.8488, 0.7313], ["O", 0.5085, 0.5339, 0.9597], ["O", 0.9936, 0.0942, 0.9082], ["O", 0.2981, 0.9998, 0.8442], ["Hf", 0.381, 0.0355, 0.9323], ["O", 0.7726, 0.3103, 0.7886], ["O", 0.4833, 0.8142, 0.8513], ["Hf", 0.9513, 0.2133, 0.8765], ["O", 0.839, 0.4891, 0.9089], ["O", 0.6419, 0.1784, 0.7279], ["Ti", 0.5313, 0.6993, 0.9389], ["O", 0.98, 0.4964, 0.6782], ["O", 0.956, 0.8037, 0.7297], ["O", 0.808, 0.0235, 0.8503], ["O", 0.7505, 0.1531, 0.8944], ["O", 0.2581, 0.3418, 0.9105], ["O", 0.0102, 0.1696, 0.7958], ["O", 0.3531, 0.6657, 0.961], ["Ti", 0.4005, 0.7077, 0.8159], ["Hf", 0.0867, 0.8047, 0.8284], ["O", 0.4815, 0.1698, 0.7872], ["O", 0.5022, 0.0134, 0.9628], ["Ti", 0.8403, 0.917, 0.928], ["O", 0.5495, 0.552, 0.8622], ["Hf", 0.1824, 0.4873, 0.9325], ["O", 0.2968, 0.5224, 0.8397], ["O", 0.2263, 0.7179, 0.8311], ["O", 0.8208, 0.4751, 0.7318], ["Ti", 0.8971, 0.431, 0.8153], ["Ti", 0.9658, 0.1376, 0.7521], ["O", 0.9288, 0.614, 0.8099], ["Ti", 0.4731, 0.5092, 0.7638], ["Ti", 0.4696, 0.1251, 0.7019], ["O", 0.3539, 0.5996, 0.8991], ["Ti", 0.284, 0.3038, 0.7106], ["O", 0.893, 0.8043, 0.9106], ["O", 0.7228, 0.4231, 0.8448], ["O", 0.3493, 0.9899, 0.7301], ["O", 0.8093, 0.9325, 0.7816], ["Ti", 0.9835, 0.68, 0.7058], ["O", 0.1639, 0.3229, 0.9635], ["N", 0.8351, 0.6798, 0.6797], ["Hf", 0.9776, 0.6779, 0.9242], ["O", 0.4618, 0.3349, 0.7352], ["O", 0.2303, 0.0726, 0.9045], ["O", 0.1448, 0.6635, 0.7348], ["O", 0.0901, 0.7683, 0.874], ["O", 0.6601, 0.3135, 0.6773], ["N", 0.6541, 0.8267, 0.6795], ["O", 0.9742, 0.981, 0.6772], ["O", 0.6763, 0.3337, 0.9635], ["O", 0.0056, 0.4892, 0.9611], ["Hf", 0.2745, 0.7411, 0.8778], ["O", 0.3179, 0.1637, 0.9608], ["O", 0.3131, 0.6621, 0.7732], ["O", 0.8673, 0.6674, 0.9628], ["O", 0.1309, 0.1671, 0.735], ["O", 0.8053, 0.9965, 0.7278], ["Ti", 0.4705, 0.6408, 0.7024], ["O", 0.1547, 0.6488, 0.9154], ["Ti", 0.1647, 0.1722, 0.9343], ["Ti", 0.895, 0.9732, 0.8203], ["O", 0.3428, 0.666, 0.6771], ["O", 0.4125, 0.2771, 0.86], ["O", 0.342, 0.1768, 0.6793], ["O", 0.8102, 0.1549, 0.6774], ["O", 0.1872, 0.8589, 0.9578], ["Ti", 0.6202, 0.958, 0.8793], ["O", 0.4863, 0.5058, 0.6778], ["O", 0.2892, 0.3947, 0.7875], ["O", 0.1596, 0.2564, 0.854], ["O", 0.0082, 0.0172, 0.9616], ["N", 0.6843, 0.8301, 0.9614], ["Ti", 0.1458, 0.3533, 0.8138], ["O", 0.5716, 0.1161, 0.8455], ["O", 0.2362, 0.8862, 0.7876], ["O", 0.8299, 0.1762, 0.9615], ["Hf", 0.791, 0.3056, 0.9313], ["Ti", 0.8419, 0.8379, 0.7024], ["Ti", 0.3607, 0.4527, 0.8721], ["O", 0.9778, 0.3548, 0.8429], ["Hf", 0.6367, 0.333, 0.7592], ["O", 0.6143, 0.4749, 0.7862], ["Ti", 0.6213, 0.8195, 0.7657], ["Hf", 0.6857, 0.5843, 0.8269], ["O", 0.1328, 0.8017, 0.6784], ["Ti", 0.3095, 0.8355, 0.7547], ["Hf", 0.8365, 0.3305, 0.7054]]}, "definitions": "The barrier for holes is the channel's valence edge less the insulator's, and that for electrons is the insulator's conduction edge less the channel's. By our own rule, the glass's valence edge passes over one filled level for every 20 anions, which in oxides usually puts it 0.2 to 0.7 eV under the highest, and with nitrogen can put it further. Its conduction edge passes over up to as many empty levels that are spread over fewer than ten atoms.", "run_times": ["r²SCAN and HSE06 on the channel's crystal (8 atoms): 8 s on 16 vCPUs (Intel Xeon).", "melt, quench and vibrations of the glass with PET-MAD, 6 runs (105 atoms): 2,094 to 2,647 s each on 4 vCPUs (AMD EPYC).", "r²SCAN relaxation of the glass in the DFT code, 6 runs (105 atoms): 173 to 1,359 s each on 16 vCPUs (AMD EPYC, Intel Xeon).", "levels of the glass in the DFT code, once with HSE06 and twice with dielectric-dependent PBE0, 6 runs (105 atoms): 289 to 811 s each on 16 vCPUs (AMD EPYC, Intel Xeon).", "melt and quench of the insulator on the channel with PET-MAD, 10 runs (275 atoms): 586 to 1,307 s each on 16 vCPUs (AMD EPYC, Intel Xeon).", "r²SCAN relaxation of the stack in the DFT code, 10 runs (371 atoms): 174 to 463 s each on 16 vCPUs (AMD EPYC, Intel Xeon)."]}